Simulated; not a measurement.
{"material": "Li(110) on LaScO₃(001) (orthorhombic perovskite structure)", "family": "metal films on oxides and halides", "design": {"metal": "Li(110)", "substrate": "LaScO3(001)"}, "interface": "Li(110) on LaScO₃(001) (orthorhombic perovskite structure)", "metal_structure": "bcc", "model": "A clean film on a clean face, at 0 K. It is strained to a common cell with at least six of its atoms to a layer, and never to a smaller one or a multiple of that, even where the two lattices match, so it usually meets the face at many different sites. The work of adhesion is the work to part them, or twice the metal's surface energy if that is less. The contact angle follows from it by the Young–Dupré equation.", "method": "r²SCAN+rVV10 with PAW at 450 eV, in the DFT code. The learned potential PET-MAD searched for the face's reconstruction and the film's placing, and DFT relaxed the lowest that it found, with the ceramic's lower half held and the film's outer layers rigid. There is no dipole correction. Each material's crystal and surface energy, and an insulator's band edges, were calculated once beforehand, and aren't among this design's timed runs.", "check_against_measurements": {"summary": "The work of adhesion was compared with published wetting, mostly read at second hand (Harding 1970, Ogino 1973, Li 1992, Gladkikh 2015, and others). Nearly all is of liquid drops, whose works were divided by 0.78, the median ratio of the liquids' measured tensions to the calculated surface energies. On 46 pairs, changes were 0.73 J/m² off, against 0.84 for predicting none, but changes of substrate alone were no better than predicting none, and Fe, Co and Ni on silica came out about 1 J/m² too low. So the least change is supported only for a change of metal. A single contact angle, fitted to all pairs, does better, at 0.60. Pairs that reacted in the laboratory were left out, though some are allowed here, such as Ti on MgO. The angle was not scored, and the height and the barrier are unchecked. Three pairs that were found later, on Y₂O₃ and BaTiO₃, were missed by 0.4 to 0.6 J/m², and leave those figures nearly as they are. Only 16 of the listed crystals were compared, so the rest are unchecked, as are films of Sb, Bi and compounds.", "properties": {"work of adhesion": {"bar": "missed, with an error in a change of 0.73 J/m² where at most 0.45 was allowed, and 73% of signs right where 80% were needed", "least_change_taken_as_resolved": "0.8 J/m²"}}, "failed": {"a work of adhesion's change between two substrates": "an error in a change of 0.68 J/m², against a bar of 0.45 and 0.60 for predicting no change"}}, "caution": "Some of these results are doubtful; see the notes after them.", "work_of_adhesion_J_per_m2": 1.1, "work_to_part_J_per_m2": 1.13, "work_to_part_before_sides_relax_J_per_m2": 1.87, "work_to_part_by_PET_MAD_J_per_m2": 1.02, "given_back_as_sides_relax_J_per_m2": {"film": 0.26, "ceramic": 0.48}, "contact_angle_degrees": 0, "metal_surface_energy_J_per_m2": 0.55, "ceramic_surface_energy_mean_of_both_faces_J_per_m2": 1.52, "first_layer_above_highest_ceramic_atom_angstrom": 1.43, "first_layer_to_nearest_ceramic_atom": {"Li–O": {"least_angstrom": 1.83, "mean_angstrom": 2.23, "film_atoms": 11, "film_atoms_near_the_least": 9, "near_means_within_angstrom": 0.35}, "Li–La": {"least_angstrom": 2.95, "mean_angstrom": 3.37, "film_atoms": 11, "film_atoms_near_the_least": 4, "near_means_within_angstrom": 0.35}, "Li–Sc": {"least_angstrom": 2.73, "mean_angstrom": 3.29, "film_atoms": 11, "film_atoms_near_the_least": 5, "near_means_within_angstrom": 0.35}}, "in_the_top_angstrom_of_a_cell_of_the_bare_face": "3 O, 2 La and 2 Sc", "area_angstrom2": 93.2, "film_principal_strains": [0.0026, -0.0093], "angle_as_laid_between_film_shortest_in_plane_bond_and_face_shortest_repeat_degrees": 29.2, "k_mesh": [5, 2, 1], "electron_barrier_with_HSE06_edges_eV": 1.29, "ceramic_HSE06_gap_on_its_mesh_eV": 5.86, "barrier_range_over_the_middle_atoms_eV": 0.46, "barrier_definition": "The bulk's HSE06 conduction edge, lined up on the electrostatic potential at the slab's middle atoms, less the slab's r²SCAN+rVV10 Fermi level. The range is the span of those atoms' line-ups. That span is between single sites of a thin, relaxed slab, and isn't the mean's error. In 173 test designs the innermost atoms alone moved the mean by at most about 0.25 eV.", "bulk_HSE06_and_r2SCAN_edges_seconds_on_16_CPUs": 309, "crystals": ["LaScO₃ is indexed in Pnma, with a = 5.776 Å, b = 8.071 Å, c = 5.665 Å, as DFT relaxed it. It started from the Crystallography Open Database's entry 1532823, which PET-MAD relaxed first."], "structure_relaxed_by_PET_MAD": {"cell_angstrom": [[5.776, 0.0, 0.0], [0.0, 16.143, 0.0], [0.0, 0.0, 30.457]], "elements": ["O", "O", "O", "O", "O", "O", "La", "La", "Sc", "Sc", "Sc", "Sc", "La", "La", "O", "O", "O", "O", "O", "O", "O", "O", "O", "O", "O", "O", "La", "La", "Sc", "Sc", "Sc", "Sc", "La", "La", "O", "O", "O", "O", "O", "O", "O", "O", "O", "O", "O", "O", "La", "La", "Sc", "Sc", "Sc", "Sc", "La", "La", "O", "O", "O", "O", "O", "O", "O", "O", "O", "O", "O", "O", "La", "La", "Sc", "Sc", "Sc", "Sc", "La", "La", "O", "O", "O", "O", "O", "O", "Li", "Li", "Li", "Li", "Li", "Li", "Li", "Li", "Li", "Li", "Li", "Li", "Li", "Li", "Li", "Li", "Li", "Li", "Li", "Li", "Li", "Li", "Li", "Li", "Li", "Li", "Li", "Li", "Li", "Li", "Li", "Li", "Li", "Li", "Li", "Li", "Li", "Li", "Li", "Li", "Li", "Li", "Li", "Li"], "positions_angstrom": [[3.713, 4.114, 5.5], [3.713, 12.186, 5.5], [3.713, 8.003, 5.502], [3.713, 16.075, 5.502], [0.271, 2.022, 5.806], [0.271, 10.094, 5.806], [2.697, 6.058, 6.321], [2.697, 14.129, 6.321], [5.529, 0.083, 6.372], [5.529, 8.155, 6.372], [5.529, 3.96, 6.371], [5.529, 12.032, 6.371], [2.684, 2.023, 6.149], [2.684, 10.094, 6.149], [0.149, 6.058, 6.53], [0.149, 14.13, 6.53], [1.631, 3.757, 7.514], [1.631, 11.828, 7.514], [1.63, 0.295, 7.516], [1.63, 8.366, 7.516], [4.666, 3.684, 8.126], [4.666, 11.755, 8.126], [4.666, 0.357, 8.128], [4.666, 8.428, 8.128], [3.124, 6.056, 8.607], [3.124, 14.128, 8.607], [0.253, 2.021, 9.157], [0.253, 10.093, 9.157], [2.876, 16.142, 9.166], [2.876, 8.07, 9.166], [2.877, 4.042, 9.165], [2.877, 12.114, 9.165], [5.584, 6.056, 9.18], [5.584, 14.127, 9.18], [2.703, 2.02, 9.693], [2.703, 10.092, 9.693], [1.18, 4.453, 10.339], [1.18, 12.525, 10.339], [1.18, 7.654, 10.339], [1.18, 15.725, 10.339], [4.044, 4.437, 10.913], [4.044, 12.498, 10.917], [4.042, 7.686, 10.916], [4.048, 15.75, 10.907], [5.574, 2.021, 11.526], [5.574, 10.092, 11.558], [2.659, 6.069, 11.947], [2.666, 14.132, 11.957], [5.764, 16.137, 12.005], [5.772, 8.064, 11.999], [5.755, 4.036, 12.005], [5.765, 12.129, 12.011], [3.129, 2.009, 12.017], [3.128, 10.103, 12.026], [0.224, 6.044, 12.516], [0.225, 14.138, 12.552], [1.661, 3.548, 13.258], [1.698, 11.679, 13.202], [1.705, 0.486, 13.195], [1.726, 8.491, 13.173], [4.562, 3.636, 13.751], [4.614, 11.735, 13.769], [4.557, 0.415, 13.734], [4.655, 8.38, 13.795], [3.078, 6.025, 14.377], [3.078, 14.142, 14.361], [6.011, 1.964, 14.746], [6.054, 10.091, 14.731], [2.823, 0.003, 14.883], [2.845, 8.095, 14.868], [2.83, 3.997, 14.841], [2.846, 12.098, 14.861], [5.576, 6.096, 14.799], [5.651, 14.119, 14.87], [2.738, 2.052, 15.699], [2.698, 10.082, 15.374], [1.077, 4.428, 16.069], [1.097, 12.428, 15.995], [1.142, 7.626, 15.907], [1.003, 15.9, 15.762], [5.445, 4.479, 17.461], [1.79, 3.103, 17.254], [3.847, 1.726, 17.341], [3.968, 7.201, 18.17], [1.934, 5.991, 16.867], [3.191, 10.122, 17.199], [0.639, 8.268, 17.538], [2.068, 13.288, 17.412], [5.679, 11.968, 17.418], [1.2, 16.209, 17.541], [4.433, 14.761, 17.997], [5.481, 3.216, 19.965], [2.642, 1.881, 20.05], [-0.079, 0.407, 20.065], [5.47, 6.251, 20.132], [2.623, 4.872, 19.82], [4.653, 9.432, 19.894], [2.027, 7.949, 20.151], [3.865, 12.309, 19.818], [1.412, 10.797, 19.949], [2.968, 15.186, 20.112], [0.616, 13.667, 20.099], [3.932, 4.119, 22.501], [1.306, 2.652, 22.501], [4.457, 1.184, 22.501], [3.406, 7.054, 22.501], [0.781, 5.587, 22.501], [2.881, 9.99, 22.501], [0.256, 8.522, 22.501], [2.356, 12.924, 22.501], [5.507, 11.457, 22.501], [1.831, 15.86, 22.501], [4.982, 14.392, 22.501], [5.507, 3.386, 24.957], [2.881, 1.918, 24.957], [0.256, 0.451, 24.957], [4.982, 6.321, 24.957], [2.356, 4.853, 24.957], [4.457, 9.256, 24.957], [1.831, 7.788, 24.957], [3.932, 12.191, 24.957], [1.306, 10.723, 24.957], [3.406, 15.126, 24.957], [0.781, 13.658, 24.957]]}, "structure_relaxed_by_DFT": {"cell_angstrom": [[5.776, 0.0, 0.0], [0.0, 16.143, 0.0], [0.0, 0.0, 30.457]], "elements": ["O", "O", "O", "O", "O", "O", "La", "La", "Sc", "Sc", "Sc", "Sc", "La", "La", "O", "O", "O", "O", "O", "O", "O", "O", "O", "O", "O", "O", "La", "La", "Sc", "Sc", "Sc", "Sc", "La", "La", "O", "O", "O", "O", "O", "O", "O", "O", "O", "O", "O", "O", "La", "La", "Sc", "Sc", "Sc", "Sc", "La", "La", "O", "O", "O", "O", "O", "O", "O", "O", "O", "O", "O", "O", "La", "La", "Sc", "Sc", "Sc", "Sc", "La", "La", "O", "O", "O", "O", "O", "O", "Li", "Li", "Li", "Li", "Li", "Li", "Li", "Li", "Li", "Li", "Li", "Li", "Li", "Li", "Li", "Li", "Li", "Li", "Li", "Li", "Li", "Li", "Li", "Li", "Li", "Li", "Li", "Li", "Li", "Li", "Li", "Li", "Li", "Li", "Li", "Li", "Li", "Li", "Li", "Li", "Li", "Li", "Li", "Li"], "positions_angstrom": [[3.713, 4.114, 5.5], [3.713, 12.186, 5.5], [3.713, 8.003, 5.502], [3.713, 16.075, 5.502], [0.271, 2.022, 5.806], [0.271, 10.094, 5.806], [2.697, 6.058, 6.321], [2.697, 14.129, 6.321], [5.529, 0.083, 6.372], [5.529, 8.155, 6.372], [5.529, 3.96, 6.371], [5.529, 12.032, 6.371], [2.684, 2.023, 6.149], [2.684, 10.094, 6.149], [0.149, 6.058, 6.53], [0.149, 14.13, 6.53], [1.631, 3.757, 7.514], [1.631, 11.828, 7.514], [1.63, 0.295, 7.516], [1.63, 8.366, 7.516], [4.666, 3.684, 8.126], [4.666, 11.755, 8.126], [4.666, 0.357, 8.128], [4.666, 8.428, 8.128], [3.124, 6.056, 8.607], [3.124, 14.128, 8.607], [0.253, 2.021, 9.157], [0.253, 10.093, 9.157], [2.876, 16.142, 9.166], [2.876, 8.07, 9.166], [2.877, 4.042, 9.165], [2.877, 12.114, 9.165], [5.584, 6.056, 9.18], [5.584, 14.127, 9.18], [2.703, 2.02, 9.693], [2.703, 10.092, 9.693], [1.18, 4.453, 10.339], [1.18, 12.525, 10.339], [1.18, 7.654, 10.339], [1.18, 15.725, 10.339], [4.054, 4.446, 10.871], [4.057, 12.525, 10.874], [4.057, 7.664, 10.87], [4.061, 15.738, 10.868], [5.599, 2.021, 11.481], [5.593, 10.092, 11.504], [2.651, 6.067, 11.951], [2.656, 14.134, 11.965], [5.765, 16.138, 12.024], [5.771, 8.071, 12.01], [5.758, 4.032, 12.015], [5.761, 12.127, 12.028], [3.145, 2.014, 12.048], [3.139, 10.095, 12.076], [0.19, 6.045, 12.504], [0.189, 14.137, 12.562], [1.689, 3.588, 13.21], [1.724, 11.719, 13.148], [1.735, 0.461, 13.144], [1.751, 8.442, 13.121], [4.575, 3.636, 13.726], [4.603, 11.694, 13.733], [4.563, 0.45, 13.699], [4.638, 8.422, 13.748], [3.069, 6.028, 14.35], [3.066, 14.137, 14.331], [6.011, 1.976, 14.816], [6.019, 10.083, 14.836], [2.809, 0.002, 14.86], [2.817, 8.075, 14.844], [2.824, 4.003, 14.838], [2.814, 12.1, 14.832], [5.552, 6.077, 14.808], [5.615, 14.118, 14.919], [2.763, 2.052, 15.598], [2.686, 10.077, 15.301], [1.088, 4.399, 16.026], [1.073, 12.376, 15.954], [1.129, 7.638, 15.868], [1.002, 15.934, 15.714], [5.442, 4.405, 17.46], [1.908, 3.189, 17.273], [3.794, 1.589, 17.269], [3.93, 7.194, 18.101], [1.919, 5.97, 16.835], [3.138, 10.124, 17.158], [0.679, 8.22, 17.556], [2.086, 13.134, 17.424], [5.642, 11.964, 17.443], [1.176, 16.123, 17.524], [4.353, 14.755, 17.993], [5.487, 3.198, 19.947], [2.65, 1.904, 20.022], [-0.063, 0.397, 20.002], [5.407, 6.228, 20.119], [2.552, 4.908, 19.789], [4.604, 9.409, 19.823], [1.968, 7.896, 20.142], [3.82, 12.288, 19.802], [1.371, 10.732, 19.91], [2.925, 15.205, 20.123], [0.605, 13.639, 20.075], [3.922, 4.129, 22.477], [1.297, 2.662, 22.477], [4.447, 1.194, 22.477], [3.397, 7.064, 22.477], [0.772, 5.597, 22.477], [2.872, 9.999, 22.477], [0.246, 8.532, 22.477], [2.347, 12.934, 22.477], [5.497, 11.467, 22.477], [1.822, 15.87, 22.477], [4.972, 14.402, 22.477], [5.497, 3.396, 24.933], [2.872, 1.928, 24.933], [0.246, 0.46, 24.933], [4.972, 6.331, 24.933], [2.347, 4.863, 24.933], [4.447, 9.266, 24.933], [1.822, 7.798, 24.933], [3.922, 12.201, 24.933], [1.297, 10.733, 24.933], [3.397, 15.136, 24.933], [0.772, 13.668, 24.933]]}, "work_of_adhesion_is_capped": "The calculated work to part is larger than the metal's own work of cohesion, so the work of adhesion is the latter. The work to part is the interface's, and a margin of under about 0.1 J/m² doesn't settle which would break first.", "notes_on_the_results": {"warnings": ["The first layer's atoms have moved sideways against one another by 0.7 Å in rms, so that layer has turned or rearranged under the rest of the film, and the results are for that structure. In PET-MAD this placing takes 1.02 J/m² to part, against a median of 0.99 for all 16.", "The ceramic's top, from which the height is taken, is at its highest O, and 0.34 Å above the bare face's. Of the atoms in its outer 1 Å, 4 of 6 O have risen by 0.18 to 0.34 Å and 2 of 4 La have sunk by 0.19 to 0.21 Å. The rest have kept their heights within 0.1 Å."]}, "run_times": ["search of a film's placings with PET-MAD (124 atoms): 168 s on 16 vCPUs (AMD EPYC).", "r²SCAN+rVV10 relaxation of a slab, 5 runs (44 to 124 atoms): 65 to 791 s each on 16 vCPUs (AMD EPYC, Intel Xeon).", "r²SCAN+rVV10 levels of a slab (124 atoms): 88 s on 16 vCPUs (AMD EPYC)."]}